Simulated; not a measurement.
{"property": "formation energy and charge levels of a defect in a 2D semiconductor or insulator", "host": "monolayer HfS₂ (1T)", "formula": "HfS2", "defect": "Ga on a site of S", "symbol": "Ga_S", "series": ["Atoms on a site of S, in monolayer HfS₂, with what is put in changing", "Monolayers with Ga on the site of an anion, with the host changing"], "method": "Plane-wave PAW DFT in our DFT code, on a free-standing monolayer that repeats only in its plane, with no symmetry and no vibrations. r²SCAN+rVV10 made 92 rough relaxations in a cell of 36 sites at one k-point, from different sites, remade bonds, random moves and net spins, and from the lowest neutral shapes among 120 relaxations in a learned potential. The search had no starts from the learned potential PET-MAD. In 3,051 other cases its starts gave a neutral form over 0.1 eV (4% of a typical gap) below the other first starts' in 1.0%, and such a form of another defect in 2.4%. That test covered only neutral states. r²SCAN+rVV10 relaxed the lowest few at each charge in the main cell of 108 sites at Γ, and HSE06, which has no dispersion here, relaxed the lowest few of those, and each charge's shape at the next. r²SCAN+rVV10 also tried HSE06's lowest. rev-vdW-DF2 relaxed only r²SCAN+rVV10's lowest, or failing that HSE06's. Each of these three functionals has its own lattice, which is held. Forces were brought under 0.025 eV/Å. The charges from −2 to +2 were tried. The screened hybrid is a single point on HSE06's structure. It is r²SCAN with a share of exact exchange that follows the sheet's calculated screening, from 10% at short range to 100% at long range. Spin–orbit coupling is only in the values that name it, which are single points with any moment along the normal. Each listed charge's lowest state in the main cell was tested by our DFT code's search for lower electronic states. A charged cell is corrected to a lone defect by our own form of the dielectric-slab correction (after Komsa and others, Phys. Rev. X 4, 031044), with r²SCAN+rVV10's static polarisabilities and the far atoms' potentials.", "lab_check_and_known_error": "This kind missed its lab check for levels, sites and ionisation energies, and passed it for the type of doping. The levels were measured by tunnelling in Mo and W dichalcogenides on substrates, while these sheets are free, and are themselves uncertain by 0.1 to 0.35 eV. With spin–orbit shifts added, HSE06's one-electron levels missed 21 measured depths by 0.30 eV on average (14% of the gap, against a mark of 10%), mostly by being shallower, and ordered 87% of clearly different pairs rightly. Its charge transition levels missed 12 by 0.29 eV (15%), the screened hybrid's by 0.27 (14%), and both ordered only 55% rightly. HSE06 had the measured type of doping in 24 of 26 cases, and the site, shape or spin in 10 of 14, some of them measured on thicker crystals, and two hosts' ionisation energies missed by 3% on average. Before doubtful measurements were set aside those were 25 of 29, 10 of 15 and, for three hosts, 6%. No formation energy was checked against a measurement. In r²SCAN+rVV10, and mostly in Mo and W dichalcogenides, a cell about twice as large moved formation energies and levels by 0.02 eV on average (under 1% of the mean energy or gap), though a shallow carrier's can move by 0.2. In that functional VASP repeated 49 formation energies to 0.02 eV on average (0.7% of their mean size), and 99 levels to under 0.01 eV (0.3% of the gap). In 59 cases from across this kind, a search with three times the starts found an HSE06 state that was over 0.1 eV lower (4% of a typical gap) at 10 of 195 charges, by up to 0.85 eV, though at none in a Mo or W dichalcogenide.", "definitions": "A defect counts as named while its guests stay near their sites and no other atom leaves its own by most of a bond. Other defects of the same atoms, such as swaps, weren't searched in full. Charge transition levels are thermodynamic, between the lowest shapes and spins found at each charge, and include the weakly screened energy of charging a sheet in vacuum. Of the band gaps, only the screened hybrid's and G₀W₀'s have that energy too, so a level just beyond another method's edge (a negative depth) can be inside a free sheet's gap. The screened hybrid's depths can be a few tenths of an eV too large, as its gap is mostly wider than G₀W₀'s and lacks spin–orbit coupling. A substrate or a dielectric would narrow the gap, and make donors and acceptors shallower. A carrier spreads over the cell if its mean weight on the outer half of the atoms is over 60% of that on all. A charge that is only such a carrier isn't counted, and a method that doesn't hold a charge has no value for its levels. A defect that is positive at mid-gap acts as a donor, and one that is negative as an acceptor, while a neutral one may still be a deep trap. There two charges are given where a level lies within 0.1 eV, and a neutral defect's spread carrier counts as given up. The screening length is 2π times the in-plane polarisability. One-electron levels are Kohn–Sham eigenvalues above that method's valence band, aligned by the far atoms with no charge correction. They're among the ten bands on either side of the last filled one, less those that spread over the cell. Without spin or spin–orbit coupling each holds two electrons. HSE06's solid reservoirs have r²SCAN+rVV10's cells, which are scaled to its own minimum unless they hold layers, chains or molecules. In a limit that is rich in one of the host's elements, the monolayer sets the other's, and no further compound is considered. A method in which the monolayer is unstable against its elements has no such limits. Heights count from the bent sheet, and nearest atoms are in Å from the defect's middle, with z along the normal. Moments are Hirshfeld's. A small v is a vacancy.", "notes": ["At the charge -2, HSE06 didn't hold a further electron at the defect.", "The charge +3 wasn't tried, and may be stable too."], "host_values": {"lattice_constants_Å": {"HSE06": [3.649], "r²SCAN+rVV10": [3.633], "rev-vdW-DF2": [3.629]}, "bonds_in_HSE06_Å": {"Hf–S": [2.55]}, "band_gap_eV": {"HSE06": 2.18, "screened hybrid": 3.05, "r²SCAN+rVV10": 1.63, "rev-vdW-DF2": 1.22, "r²SCAN+rVV10 with spin–orbit coupling": 1.56, "G₀W₀ from r²SCAN, on HSE06's structure": 3.04}, "valence_band_from_the_vacuum_eV": {"HSE06": -7.06, "screened hybrid": -7.5, "r²SCAN+rVV10": -6.71, "rev-vdW-DF2": -6.52, "r²SCAN+rVV10 with spin–orbit coupling": -6.64}, "static_screening_length_in_r²SCAN+rVV10_Å": 101.8, "carriers_trapped_by_the_perfect_sheet": {"about": "In the same cells and methods, the sheet with no defect was searched for a pair of holes or of electrons that traps itself, from joined atoms and broken bonds, and in HSE06 for a single carrier, from a few distortions. A positive depth means that they are lower trapped than in the band, and a negative one that the state is metastable. No barrier to trapping was calculated, and none of this was checked against a measurement.", "states": [{"carriers": "two holes", "structure_in_HSE06": "Of the host's atoms, these have drawn together: S–S from 3.65 to 2.09 Å. Of the host's atoms, these have drawn apart: Hf–S from 2.55 to 3.66 Å (×2). The sheet bends by 0.2 Å across the cell.", "transition": "(+2/0)", "above_the_valence_band_eV": {"HSE06": -0.27, "screened hybrid": 0.06, "r²SCAN+rVV10": -0.7}}]}, "formation_energy_eV_per_formula_unit": {"HSE06": -5.32, "r²SCAN+rVV10": -5.21, "rev-vdW-DF2": -4.72}}, "formation_energy_when_neutral_eV": {"caution": "Some of these results are doubtful; see the notes after them.", "from solid Ga (Cmce) and α-S": {"HSE06": 4.53, "r²SCAN+rVV10": 4.58, "rev-vdW-DF2": 3.73}, "on the two limits": "They are lower bounds, since a guest's own compounds with the host's elements may form first, which can raise them by several eV.", "Hf-rich, with Ga from solid Ga (Cmce)": {"HSE06": 1.88, "r²SCAN+rVV10": 1.97, "rev-vdW-DF2": 1.37}, "S-rich, with Ga from solid Ga (Cmce)": {"HSE06": 4.53, "r²SCAN+rVV10": 4.58, "rev-vdW-DF2": 3.73}, "notes_on_the_results": {"caution": ["A carrier spreads over the cell, so this value depends on the cell's size. In r²SCAN+rVV10 it moves by +0.17 eV from Γ to the zone's boundary."]}}, "charge_with_the_Fermi_level_at_mid_gap": {"HSE06": "+2", "screened hybrid": "+2", "r²SCAN+rVV10": "+2 or +1", "rev-vdW-DF2": "+2 or +1"}, "charges_stable_within_the_gap": {"HSE06": [2, 1, 0], "screened hybrid": [2, 1, 0, -1]}, "charge_transition_levels": [{"transition": "(+2/+1)", "from_the_vacuum_eV": {"HSE06": -5.79, "screened hybrid": -5.79, "r²SCAN+rVV10": -5.8, "rev-vdW-DF2": -6.0, "r²SCAN+rVV10 with spin–orbit coupling": -5.8}, "above_the_valence_band_eV": {"HSE06": 1.27, "screened hybrid": 1.71, "r²SCAN+rVV10": 0.91, "rev-vdW-DF2": 0.52, "r²SCAN+rVV10 with spin–orbit coupling": 0.84}, "below_the_conduction_band_eV": {"HSE06": 0.91, "screened hybrid": 1.35, "r²SCAN+rVV10": 0.72, "rev-vdW-DF2": 0.7, "r²SCAN+rVV10 with spin–orbit coupling": 0.72}}, {"transition": "(+1/0)", "caution": "Some of these results are doubtful; see the notes after them.", "from_the_vacuum_eV": {"HSE06": -5.12, "screened hybrid": -5.1, "r²SCAN+rVV10": -5.29, "rev-vdW-DF2": -5.5, "r²SCAN+rVV10 with spin–orbit coupling": -5.28}, "above_the_valence_band_eV": {"HSE06": 1.94, "screened hybrid": 2.4, "r²SCAN+rVV10": 1.42, "rev-vdW-DF2": 1.02, "r²SCAN+rVV10 with spin–orbit coupling": 1.36}, "below_the_conduction_band_eV": {"HSE06": 0.25, "screened hybrid": 0.66, "r²SCAN+rVV10": 0.21, "rev-vdW-DF2": 0.2, "r²SCAN+rVV10 with spin–orbit coupling": 0.2}, "notes_on_the_results": {"caution": ["A carrier spreads over the cell, so this is a shallow, band-like level whose depth is mostly set by the cell's size, above all in the screened hybrid. In r²SCAN+rVV10 it moves by +0.04 eV from Γ to the zone's boundary."]}}, {"transition": "(0/-1)", "caution": "Some of these results are doubtful; see the notes after them.", "from_the_vacuum_eV": {"HSE06": -4.43, "screened hybrid": -4.72, "r²SCAN+rVV10": -4.55, "r²SCAN+rVV10 with spin–orbit coupling": -4.56}, "above_the_valence_band_eV": {"HSE06": 2.62, "screened hybrid": 2.77, "r²SCAN+rVV10": 2.16, "r²SCAN+rVV10 with spin–orbit coupling": 2.08}, "below_the_conduction_band_eV": {"HSE06": -0.44, "screened hybrid": 0.28, "r²SCAN+rVV10": -0.53, "r²SCAN+rVV10 with spin–orbit coupling": -0.52}, "notes_on_the_results": {"caution": ["A carrier spreads over the cell at one of the two charges, so this value depends on the cell's size. In r²SCAN+rVV10 it moves by -0.13 eV from Γ to the zone's boundary. At the charge -1 the carrier is lower when spread over the cell in HSE06, where a higher state that holds it is counted."]}}], "agreement_of_the_methods": "HSE06, r²SCAN+rVV10 and rev-vdW-DF2 agree on the sign of the formation energy from the elements, and span 0.85 eV, or 19% of the largest. HSE06, screened hybrid, r²SCAN+rVV10 and rev-vdW-DF2 agree on its charge at mid-gap, though a level lies close to there. From the vacuum, the 4 functionals' (+2/+1) levels span 0.21 eV, or 10% of HSE06's gap. From the vacuum, the 4 functionals' (+1/0) levels span 0.40 eV, or 18% of HSE06's gap. From the vacuum, the 3 functionals' (0/-1) levels span 0.29 eV, or 13% of HSE06's gap.", "states": [{"charge": 2, "method": "HSE06", "net_spin_μB": 1, "structure": "One Ga lies 1.23 Å outwards and 1.25 Å sideways from a site of S, with 2 S at 2.79 Å and 2 Hf at 3.54 Å. From it, that site's other neighbours are 1 Hf at 4.57 Å. The sheet bends by 0.3 Å across the cell.", "largest_moments_μB": ["Ga 0.32", "Hf 0.17", "Hf 0.17", "Hf 0.08"], "Bader_charges_e": ["Ga +0.46"], "one_electron_levels_in_the_gap_eV": {"HSE06": ["1.10: up, filled, 39% on Hf, 34% on Ga, 27% on S", "2.13: down, empty, 55% on Hf, 35% on S, 11% on Ga"], "r²SCAN+rVV10 with spin–orbit coupling": ["0.75: filled"]}, "charge_correction_eV": 2.02, "nearest_atoms": ["Ga 0.54 -0.31 2.40", "S 2.97 0.31 1.17", "S 1.21 -2.73 1.17", "Hf -2.57 1.49 -0.42", "Hf -0.54 -1.97 -0.53", "Hf 1.44 1.45 -0.53", "S 1.25 3.30 1.18", "S -2.24 -2.74 1.18", "S -2.33 3.35 1.22", "S -4.07 0.34 1.22", "S -0.57 2.40 -1.66", "S -2.36 -0.70 -1.66", "S 1.30 -0.75 -1.75"]}, {"charge": 1, "method": "HSE06", "net_spin_μB": 0, "structure": "One Ga lies 1.22 Å outwards and 1.17 Å sideways from a site of S, with 2 S at 2.80 Å and 2 Hf at 3.46 Å. From it, that site's other neighbours are 1 Hf at 4.35 Å. The sheet bends by 0.3 Å across the cell.", "Bader_charges_e": ["Ga +0.37"], "one_electron_levels_in_the_gap_eV": {"HSE06": ["1.50: filled, 48% on Hf, 29% on Ga, 24% on S"], "r²SCAN+rVV10 with spin–orbit coupling": ["1.24 (×2): filled"]}, "charge_correction_eV": 0.51, "nearest_atoms": ["Ga 0.51 -0.29 2.38", "S 2.97 0.29 1.17", "S 1.23 -2.71 1.17", "Hf -2.43 1.40 -0.33", "Hf -0.51 -1.86 -0.54", "Hf 1.36 1.37 -0.54", "S 1.27 3.27 1.17", "S -2.20 -2.74 1.17", "S -2.28 3.34 1.26", "S -4.03 0.30 1.26", "S -0.57 2.43 -1.70", "S -2.38 -0.72 -1.70", "S 1.39 -0.80 -1.84"], "next_states_found": [{"higher_by_eV": {"HSE06": 0.29}, "net_spin_μB": 2, "structure": "One Ga lies 1.13 Å outwards and 1.23 Å sideways from a site of S, with 2 S at 2.77 Å and 2 Hf at 3.45 Å. From it, that site's other neighbours are 1 Hf at 4.50 Å. The sheet bends by 0.3 Å across the cell."}]}, {"charge": 0, "method": "HSE06", "net_spin_μB": 1, "structure": "One Ga lies 1.18 Å outwards and 1.18 Å sideways from a site of S, with 2 S at 2.79 Å and 2 Hf at 3.42 Å. From it, that site's other neighbours are 1 Hf at 4.33 Å. The sheet bends by 0.3 Å across the cell.", "Bader_charges_e": ["Ga +0.31"], "electrons_spread_over_the_cell": 1, "one_electron_levels_in_the_gap_eV": {"HSE06": ["1.46: up, filled, 46% on Hf, 30% on Ga, 23% on S", "1.47: down, filled, 46% on Hf, 31% on Ga, 23% on S"], "r²SCAN+rVV10 with spin–orbit coupling": ["1.20 (×2): filled"]}, "nearest_atoms": ["Ga 0.00 0.59 2.37", "S 1.74 2.43 1.19", "S -1.74 2.43 1.19", "Hf 0.00 -2.82 -0.30", "Hf -1.86 0.49 -0.51", "Hf 1.86 0.49 -0.51", "S 3.48 -0.54 1.19", "S -3.48 -0.54 1.19", "S 1.76 -3.65 1.28", "S -1.76 -3.65 1.28", "S 1.82 -1.71 -1.68", "S -1.82 -1.71 -1.68", "S 0.00 1.60 -1.81"], "next_states_found": [{"higher_by_eV": {"HSE06": 0.38}, "net_spin_μB": 3, "structure": "One Ga lies 0.44 Å outwards from a site of S, with 3 Hf at 2.90 Å."}]}, {"charge": -1, "method": "HSE06", "net_spin_μB": 2, "structure": "One Ga lies 0.52 Å outwards from a site of S, with 3 Hf at 2.83 Å.", "largest_moments_μB": ["Ga 0.80", "Hf 0.26", "Hf 0.26", "Hf 0.26"], "Bader_charges_e": ["Ga -0.50"], "one_electron_levels_in_the_gap_eV": {"HSE06": ["1.27: up, filled, 40% on Ga, 34% on Hf, 26% on S", "1.33 (×2): up, filled, 38% on Hf, 32% on Ga, 29% on S", "1.63: down, filled, 48% on Hf, 31% on S, 21% on Ga"], "r²SCAN+rVV10 with spin–orbit coupling": ["0.96: filled", "1.03 (×2): filled", "1.37: filled"]}, "charge_correction_eV": 0.45, "nearest_atoms": ["Ga 0.00 0.00 1.94", "Hf 0.00 -2.04 -0.02", "Hf -1.76 1.02 -0.02", "Hf 1.77 1.02 -0.02", "S 1.87 -1.07 -1.46", "S 0.00 2.16 -1.46", "S -1.86 -1.08 -1.46", "S -1.82 3.15 1.43", "S 1.82 -3.15 1.44", "S 3.64 0.00 1.44", "S 1.82 3.15 1.44", "S -3.64 0.00 1.43", "S -1.82 -3.15 1.43"], "next_states_found": [{"higher_by_eV": {"HSE06": 0.13}, "net_spin_μB": 0, "structure": "One Ga lies 0.51 Å outwards from a site of S, with 3 Hf at 2.76, 2.78 and 2.93 Å."}]}], "lowest_neutral_shapes_of_the_search": [{"method": "r²SCAN+rVV10, roughly, in the small cell", "above_the_lowest_eV": 0.0, "net_spin_μB": 1, "structure": "One Ga lies 1.07 Å outwards and 1.23 Å sideways from a site of S, with 2 S at 2.70 and 2.72 Å and 2 Hf at 3.31 Å. From it, that site's other neighbours are 1 Hf at 4.31 Å."}, {"method": "r²SCAN+rVV10, roughly, in the small cell", "above_the_lowest_eV": 0.04, "net_spin_μB": 3, "structure": "One Ga lies 0.44 Å outwards from a site of S, with 3 Hf at 2.91 (×2) and 2.92 Å."}, {"method": "r²SCAN+rVV10, roughly, in the small cell", "above_the_lowest_eV": 0.18, "net_spin_μB": 3, "structure": "One Ga lies 0.83 Å outwards and 1.15 Å sideways from a site of S, with 1 S at 2.71 Å and 2 Hf at 3.14 and 3.21 Å. From it, that site's other neighbours are 1 Hf at 4.22 Å."}], "run_times": ["r²SCAN+rVV10 single point in our DFT code (36 atoms): 14 s on 4 vCPUs (AMD EPYC).", "r²SCAN+rVV10 rough relaxations of the search, up to eight in turn, in our DFT code, 23 runs (36 atoms): 22 to 3,955 s each on 4 vCPUs (AMD EPYC, AMD EPYC 9755).", "relaxations with a learned potential, and not DFT (36 atoms): 3 s on one shared H100.", "r²SCAN+rVV10 single point in our DFT code, 6 runs (108 atoms): 43 to 255 s each on 16 vCPUs (AMD EPYC, AMD EPYC 9755, Intel Xeon 6975P-C).", "r²SCAN+rVV10 relaxation in our DFT code, 17 runs (108 atoms): 153 to 3,610 s each on 16 vCPUs (AMD EPYC 9755, Intel Xeon 6975P-C).", "HSE06 single point in our DFT code (108 atoms): 17 s on one H200.", "HSE06 relaxation in our DFT code, 13 runs (108 atoms): 13 to 76 s each on one H100.", "HSE06 search for a lower electronic state in our DFT code, 4 runs (108 atoms): 39 to 65 s each on one H100.", "r²SCAN+rVV10 search for a lower electronic state in our DFT code, 4 runs (108 atoms): 438 to 804 s each on 16 vCPUs (AMD EPYC 9755).", "screened hybrid single point in our DFT code (108 atoms): 38 s on one H200.", "screened hybrid single point with a search for a lower electronic state in our DFT code, 4 runs (108 atoms): 47 to 161 s each on one H100.", "rev-vdW-DF2 single point in our DFT code (108 atoms): 30 s on 16 vCPUs (AMD EPYC).", "rev-vdW-DF2 relaxation with a search for a lower electronic state in our DFT code, 4 runs (108 atoms): 139 to 409 s each on 16 vCPUs (AMD EPYC 9755, Intel Xeon 6975P-C).", "r²SCAN+rVV10 spin–orbit single point in our DFT code (108 atoms): 22 s on one H100.", "r²SCAN+rVV10 spin–orbit single point with a search for a lower electronic state in our DFT code, 4 runs (108 atoms): 21 to 53 s each on one H100."]}